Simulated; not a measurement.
{"formula": "Sn2TeSe2", "space_group": "Immm", "property": "plasma frequency and Fermi velocity", "method": {"name": "r²SCAN+rVV10", "program": "The DFT code and BoltzTraP2 26.3.1", "known_error": "In our tests on 28 metals, its plasma frequencies missed the measured ones by 13% in the median and were mostly too high, most of all in the magnets Fe and FeSn, at 1.7 and 2.6 times the measured."}, "notes": ["BoltzTraP2 interpolated the bands from 598 irreducible k-points. The sums over the Fermi surface are at 300 K, without spin–orbit coupling. The plasma frequency is Drude's, unscreened. All electrons are taken to have one mean free path λ, which isn't calculated. Correlations that make electrons heavier are left out."], "structure": {"cell": {"a": 4.134, "b": 5.736, "c": 12.188}, "sites": [["Sn", "4i", 0, 0, 0.1773], ["Te", "2b", 0, 0.5, 0.5], ["Se", "4j", 0.5, 0, 0.3302]], "relaxed_in": "r²SCAN+rVV10", "starting_structure": "a calculated one from the Alexandria database"}, "values": {"plasma_frequency_eV": 3.77, "rms_fermi_velocity_1e5_m_per_s": 6.78, "resistivity_times_mean_free_path_1e-16_ohm_m2": 24.5, "lowest_plasma_frequency_eV": 3.1, "highest_plasma_frequency_eV": 4.49, "resistivity_times_mean_free_path_along_best_axis_1e-16_ohm_m2": 18.0, "resistivity_times_mean_free_path_along_worst_axis_1e-16_ohm_m2": 32.6}, "ground_state": {"method": "r²SCAN+rVV10", "program": "dft", "energy_above_hull_meV_per_atom": 79, "magnetic_order": "none"}, "notes_on_the_results": {"notes": ["The plasma frequency is 4.49 eV along a, 3.60 along b and 3.10 along c, with a root mean square of 3.77. On their own k-mesh, these sums have 0.34 states per eV and atom at the Fermi level.", "The resistivity times λ is 18.0 × 10⁻¹⁶ Ω m² along a, 27.5 along b and 32.6 along c, with a harmonic mean of 24.5."]}, "run_times": {"this_property": ["r²SCAN+rVV10 single point with band energies (5 atoms, 320 k-points, bands at 93 k-points): 13 s on 4 vCPUs (Intel Xeon).", "r²SCAN+rVV10 single point with band energies, 4 runs (5 atoms, 320 k-points): from 11 s (bands at 320 k-points) to 12 s (bands at 249 k-points) on 16 vCPUs (Intel Xeon), summing to 45 s.", "BoltzTraP2, band interpolation and Boltzmann transport, 3 runs (5 atoms, 2 bands): from 4 s (93 irreducible k-points) to 5 s (598 irreducible k-points) on 4 vCPUs (AMD EPYC), summing to 14 s.", "Together these used 14 vCPU-minutes."]}}